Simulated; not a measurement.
{"formula": "ZrSi2", "space_group": "Pnma", "property": "electron–phonon coupling and superconductivity", "method": {"name": "Harmonic phonons and their coupling to the electrons by linear response in r²SCAN, without spin–orbit coupling, and then the isotropic Eliashberg equations, with an assumed μ* of 0.13, the conventional value (arXiv:cond-mat/9604124), which we take at the phonons' root mean square energy", "program": "dft", "known_error": "In our tests on 39 superconductors it gave 0.3 to 5.5 times the measured transition temperature, and typically 1.3 times, on 20 its λ was typically 1.5 times the value inferred from experiment, and a few metals that hardly superconduct, or don't, got transitions of up to 12 K."}, "notes": ["The mesh of phonons stands for a supercell 11 Å wide. The electrons' smearing of 0.4 eV, with which the phonons were calculated, can hide a weak charge-density wave. For the sums over the Fermi surface, the phonons and their coupling were interpolated onto a much denser mesh.", "A transition temperature of zero means that none was found down to 0.1 K."], "caution": "Some of these results are doubtful; see the notes after them.", "values": {"electron_phonon_coupling_lambda": 0.16, "lambda_by_the_element_that_moves": {"Zr": 0.06, "Si": 0.09}, "three_lowest_branches_share_of_lambda_percent": 17, "most_strongly_coupled_share_of_the_zone_that_gives_half_of_lambda_percent": 28, "superconducting_temperature_K": 0.0, "superconducting_temperature_at_other_mu_star_K": {"0.10": 0, "0.16": 0}, "superconducting_temperature_anisotropic_K": 0.0, "sommerfeld_coefficient_with_phonon_enhancement_mJ_per_K2_per_mol_of_formula_units": 1.0, "states_of_both_spins_at_fermi_level_per_eV_per_atom": 0.13, "plasma_energy_eV": 2.4, "root_mean_square_fermi_speed_1e6_m_per_s": 0.55, "coupling_weighted_logarithmic_mean_phonon_energy_meV": 25, "coupling_weighted_root_mean_square_phonon_energy_meV": 30, "lambda_times_mean_square_phonon_energy_meV2": 140, "phonon_energy_below_which_half_of_lambda_lies_meV": 27, "highest_phonon_energy_meV": 50}, "structure": {"cell": {"a": 6.112, "b": 3.624, "c": 9.214}, "sites": [["Zr", "4c", 0.1674, 0.25, 0.129], ["Si", "4c", 0.1279, 0.25, 0.4368], ["Si", "4c", 0.167, 0.25, 0.8243]], "relaxed_in": "r²SCAN", "starting_structure": "a calculated one from the Alexandria database"}, "ground_state": {"method": "r²SCAN", "program": "dft", "energy_above_hull_meV_per_atom": 64, "magnetic_order": "none"}, "notes_on_the_results": {"notes": ["With an eighth of the points on the mesh for the Fermi surface, λ comes out within 1%. The full mesh's density of states is within 3% of the converged one. The phonons' own mesh wasn't refined. At q = (0, 0, 0.5), q = (0, 0.5, 0), q = (0, 0.5, 0.5), q = (0.5, 0, 0), q = (0.5, 0, 0.5) and q = (0.5, 0.5, 0) in the reciprocal axes of the cell that is given, where a distortion would double the primitive cell, the phonons are merely interpolated, so an instability there could be missed.", "The remaining notes are on the crystal's structure and ground state.", "The crystal lies 64 meV per atom above another structure of this formula, a measured one (COD 1532424) in space group Cmcm."]}, "run_times": {"this_property": ["r²SCAN single point, 2 runs (12 atoms): 8 s (48 k-points) and 23 s (432 k-points) on 4 vCPUs (Intel Xeon).", "r²SCAN relaxation (12 atoms, 192 k-points, 2 steps): 7 s on 16 vCPUs (Intel Xeon).", "r²SCAN DFPT electron–phonon coupling with its ground state, Boltzmann resistivity and Eliashberg equations (12 atoms, 162 k-points, 6-point q-mesh, 3,072-point fine k- and q-mesh): 56 min on 60 vCPUs (Intel Xeon).", "Together these used 56 vCPU-hours."]}}